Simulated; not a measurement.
{"formula": "Ca2Co2Ga", "space_group": "Immm", "property": "magnetic ground state among collinear orders", "method": {"name": "r²SCAN", "program": "dft", "known_error": "On metals of V to Ni other than oxides and halides in our tests, it told rightly whether a magnet has a net moment or is an antiferromagnet in 82 of 96, made strong magnets' net moments 14% too large on average, and gave moments to 13 of 22 that have no magnetic order. Its competing phases and elements may have used any of our builds. Put on one zero, their energies agreed within 0.13 meV per atom in nine of ten, but about one magnetic run in fifty ended in another state."}, "notes": ["The moments are spins alone, and a site's is that within a sphere whose radius is about 0.4 of its atom's shortest bond.", "r²SCAN puts the magnetic metals Cr, Fe and Co too low in energy beside many of their compounds, so one that has been made can seem unstable, most of all where that element is among its competing phases.", "Plain r²SCAN's moments in the antiferromagnetic metals that we tested were about right where the measured ones are large, but 1 to 2 μB too high where those are about 2 μB or less. Plain r²SCAN also gives moments, small or large, to many metals that have no magnetic order."], "caution": "Some of these results are doubtful; see the notes after them.", "values": {"magnetic_order": "antiferromagnetic", "kind_of_order_is_decided_in_this_method": true, "net_moment_μB_per_formula_unit": 0.0, "site_moments_μB": {"Co": [1.57, -1.57]}, "list_of_orders": [{"order": "spins opposed in none of the Co–Co pairs at 2.42 Å, none at 2.47 Å, none at 4.25 Å and half at 5.14 Å", "energy_meV_per_magnetic_atom": -7.9}, {"order": "spins opposed in none of the Co–Co pairs at 2.42 Å, none at 2.47 Å, none at 4.25 Å and all at 5.14 Å", "energy_meV_per_magnetic_atom": -7.5}, {"order": "parallel spins", "energy_meV_per_magnetic_atom": 0}, {"order": "the ground state's order (spins opposed in none of the Co–Co pairs at 2.42 Å, all at 2.47 Å, all at 4.25 Å and half at 5.14 Å)", "energy_meV_per_magnetic_atom": 8.4}, {"order": "spins opposed in all of the Co–Co pairs at 2.42 Å, none at 2.47 Å, none at 4.25 Å and half at 5.14 Å", "energy_meV_per_magnetic_atom": 132}]}, "structure": {"cell": {"a": 4.163, "b": 5.063, "c": 9.265}, "sites": [["Ca", "4i", 0, 0, 0.3042], ["Co", "4g", 0, 0.2667, 0], ["Ga", "2b", 0, 0.5, 0.5]], "relaxed_in": "r²SCAN", "starting_structure": "a calculated one from the Alexandria database"}, "ground_state": {"method": "r²SCAN", "program": "dft", "energy_above_hull_meV_per_atom": 172}, "notes_on_the_results": {"notes": ["By their coarse meshes of k-points, the list's energies can be several meV off.", "Spins are parallel out to 2.36 Å, and opposed in all of the Co–Co pairs at 2.70 Å. The spins form (110) layers 1.5 to 1.7 Å apart, two up and two down.", "This is the lowest state found from 12 collinear starts. The list's distances and energies, per Co, are from rougher runs with fewer k-points, on the structure relaxed from parallel spins. With the two compared states relaxed and with the full k-points, this state lies 22 meV per Co below parallel spins. The order that is lowest in the list has no final run to set against this one, so the pattern of the opposed spins is in doubt. The list leaves out further states, from +8.6 up.", "This order ends lower than in the list, after a relaxation that strains the crystal by up to 3.6% and shifts atoms by up to 0.07 Å."]}}